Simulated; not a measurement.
{"formula": "ZrS2", "space_group": "P-3m1", "property": "barrier to an ion's migration", "of": {"ion": "S", "charge": -2, "mechanism": "vacancy", "path": "the easiest"}, "method": {"name": "r²SCAN+rVV10 in a supercell, on paths from nudged elastic bands in the learned potential PET-MAD", "program": "The DFT code, with UPET 0.3.1 and ASE 3.30 for the paths", "known_error": "For doubly charged ions in crystals without moments we have compared only four barriers with measurements, which plain r²SCAN missed by 0.1 to 0.3 eV, three of them too low."}, "notes": ["The barrier is the least energy, above the lowest form of one isolated vacancy, at which the hops that were found join into an endless path. The energy to make the vacancy, its binding to other defects, and zero-point motion are left out.", "The supercell has 54 atoms and repeats every 11.0 Å, with the crystal's lattice held. The vacancy is made by removing S²⁻, against a uniform background charge, so no polaron goes with it.", "The potential's own values come from structures that the learned potential PET-MAD relaxed and DFT didn't. The potential was trained on r²SCAN, and has no notion of charge.", "The limiting hop is that of DFT's path, and needn't be the one that sets the potential's own barrier.", "Fixed settings of the search for hops, unless a run says otherwise: BFGS relaxes the defect's forms to 0.015 eV/Å or for 150 steps, whichever comes first. A band starts with 5 to 9 images between its ends, and has springs of 1 eV/Å² and the improved tangent. FIRE moves it to 0.3 eV/Å or for 25 steps, and then, with its top image climbing and looser limits for the others, to 0.04 eV/Å or for 80 steps. A band that passes a resting place is split there. A top image that hasn't settled is then moved on its own, by BFGS. A hop is given up if its ends relax to other places, if over 0.12 eV/Å is left on its top image, or if an atom jumps over 2.2 Å between images. In a larger cell BFGS relaxes each form and saddle to 0.01 eV/Å or for 110 steps, with a saddle kept from moving along its band. Any band still running 120 minutes into the search is stopped, and so is any relaxation at 180 minutes.", "Fixed settings of DFT's correction of a hop: it takes up to 10 quasi-Newton steps, which start from the potential's force constants and move no atom over 0.2 Å. They end once the next is predicted to change the energy by under 0.02 eV, or 0.06 after the last that is allowed, and that change is added. A saddle whose first forces reach 0.15 eV/Å (rms) is also tested by a step off it.", "The remaining notes are on the crystal's structure and ground state.", "The gap in r²SCAN+rVV10 is typically 20 to 30% too narrow, by our tests."], "caution": "Some of these results are doubtful; see the notes after them.", "values": {"barrier_eV": 1.57, "path_crosses_the_crystal": "in the ab plane", "hops_calculated_in_DFT": [{"between": "two S sites", "length_Å": 3.67, "direction": "along a", "saddle_above_the_lowest_form_eV": 1.57}, {"between": "two S sites", "length_Å": 3.58, "saddle_above_the_lowest_form_eV": 1.72}], "neighbours_of_the_moving_ion": {"at_the_limiting_saddle": "3 Zr at 2.48 to 2.78 Å and 4 S at 3.07 to 3.31 Å", "nearest_other_atom_there": "Zr at 4.27 Å", "nearest_Zr_there_had_they_not_moved": "1.91 to 2.95 Å", "nearest_Zr_when_it_is_on_its_lattice_site": "3 at 2.57 Å"}, "by_the_learned_potential_alone": {"barrier_without_size_correction_eV": 1.49, "energies_along_the_limiting_hop_without_size_correction_eV": [0.0, 0.31, 1.12, 1.56, 1.61, 1.53, 1.04, 0.22, 0.0], "limiting_hop_bows_by_Å": 0.3}}, "structure": {"cell": {"a": 3.674, "c": 5.86}, "sites": [["Zr", "1a", 0, 0, 0], ["S", "2d", "1/3", "2/3", 0.2462]], "relaxed_in": "r²SCAN+rVV10", "starting_structure": "a calculated one from the Materials Project"}, "ground_state": {"method": "r²SCAN+rVV10", "program": "dft", "energy_above_hull_meV_per_atom": 0, "magnetic_order": "none"}, "notes_on_the_results": {"notes": ["The barrier isn't corrected for the strain between the defect and its periodic copies, which is often worth 0.1 eV. The potential's correction, from a cell of 324 atoms (19.1 Å), wasn't applied, since its energies, on structures that it relaxed and DFT didn't, shift there against each other by up to 0.25 eV, which for an anion's vacancy may come from a change of its charge in the potential, and not from strain. By a sum over point charges, the charge's interaction with its copies makes the barrier too high by about 0.8 eV divided by the static permittivity, which wasn't calculated.", "On the potential's vacancy and saddle, r²SCAN+rVV10 found forces of 0.11 eV/Å (rms). Relaxing them in r²SCAN+rVV10 moved atoms by up to 0.14 Å. That took 1 step for the vacancy and 1 step for the saddle.", "No barrier is given for all three directions, since the search in the learned potential failed to reach the saddle of a hop that may decide the barrier, and a second search, in PET-OMat, gave no sound path either.", "The saddle that limits the potential's easiest path in the larger cell lies there at 1.35 eV, against 1.61 eV in the supercell, so the cell's size may matter more than usual. To the potential this lattice is squeezed, with a mean pressure of 1.4 GPa, which can shift its own values.", "In the supercell the potential has 1.61 eV for the saddle that limits its own easiest path, and on the same structures, with no atom moved, a second potential, PET-OMat, has 1.51 eV.", "The search follows a limited number of forms and hops, and can miss a lower path. Of 5 candidate hops, 4 were followed to a saddle."]}, "run_times": {"this_property": ["The learned potential PET-MAD, relaxations and nudged elastic bands for a vacancy's hops (53 atoms, at least 4 paths, minima and saddles relaxed again with 323 atoms): 5.8 min on 16 vCPUs (Intel Xeon).", "The learned potential PET-MAD, finite-difference Hessian to precondition DFT's steps, 3 runs (53 atoms): 29 to 33 s each on 4 vCPUs (Intel Xeon), summing to 95 s.", "r²SCAN+rVV10 single point, 7 runs (53 atoms, 1 k-point, charged cell): 54 s to 1.9 min each on 4 vCPUs, summing to 8.3 min.", "Together these used 2.2 vCPU-hours."]}}